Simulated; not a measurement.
{"formula": "Rb2PbTh2Te6", "space_group": "C2/m", "property": "Bader charges", "method": {"name": "r²SCAN+rVV10, with Bader's analysis of the density", "program": "our DFT code", "known_error": "In our tests on over 100 crystals, our DFT code's and VASP's mean charges of an element differed by 0.01 e in the median, and by about 0.3 e at most, in perchlorates, where our DFT code's match a calculation with all the electrons."}, "notes": ["A Bader charge is not an oxidation state: in a salt it's usually smaller, and in an alloy it also counts how the atoms share the space.", "Our own script averages the atoms' charges, and gives any maximum of the density on a bond between two like atoms of a non-metal or metalloid to those atoms.", "The values leave out spin–orbit coupling.", "The remaining notes are on the crystal's structure and ground state.", "The gap in r²SCAN+rVV10 is typically 20 to 30% too narrow, by our tests.", "With spin–orbit coupling a gap in r²SCAN+rVV10 is usually too narrow, so it needn't be nearer the real one than the gap without."], "structure": {"cell": {"a": 7.936, "b": 13.784, "c": 8.891, "beta": 106.56}, "sites": [["Rb", "4g", 0, 0.1609, 0], ["Pb", "2c", 0, 0, 0.5], ["Th", "4h", 0, 0.3333, 0.5], ["Te", "4i", 0.2829, 0, 0.2924], ["Te", "8j", 0.2394, 0.1726, 0.7065]], "relaxed_in": "r²SCAN+rVV10", "starting_structure": "a calculated one from the Alexandria database"}, "values": {"mean_charges_e": {"Rb": 0.8, "Pb": 0.8, "Th": 2.06, "Te": -1.09}, "mean_basin_volumes_Å3": {"Rb": 30.8, "Pb": 28.1, "Th": 24.2, "Te": 51.4}}, "ground_state": {"method": "r²SCAN+rVV10", "program": "our DFT code", "energy_above_hull_meV_per_atom": 5, "magnetic_order": "none"}, "notes_on_the_results": {"notes": ["The basins leave out 4% of the cell, where the density is under 0.001 electrons per bohr³."]}, "run_times": {"this_property": ["Our DFT code, r²SCAN+rVV10 single point with Bader charges (11 atoms, 100 k-points): 28 s on 16 vCPUs (Intel Xeon)."]}}